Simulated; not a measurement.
{"formula": "CaPb3", "space_group": "Pm-3m", "property": "surface energy and work function", "of": {"face": "(1 1 0)", "termination": "half a plane of Pb, with CaPb at 1.74 Å beneath it as cut"}, "method": {"name": "r²SCAN on a slab", "program": "dft", "known_error": "In our r²SCAN tests, work functions were 0.2 eV too low on average and up to 0.7 (37 faces of 16 crystals), and five elements' mean surface energies within 21% of measurement; compounds' are untested."}, "notes": ["The surface stress is rough: in our test on one face of a metal, it went from 0.8 to 1.9 N/m with the mesh and the thickness.", "The cut leaves half of one plane on each side, and a face that ends in a whole plane can have very different values.", "The cut breaks 17.6 Ca–Pb (3.47 Å) and 17.6 Pb–Pb (3.47 Å) bonds per nm², for the two new faces together.", "The slab is bare and stoichiometric. A learned potential (PET-OMat) chose its cut and starting positions, from which r²SCAN relaxed it. A reconstruction may have been missed, and no other thickness was tried.", "The values leave out spin–orbit coupling."], "caution": "The crystal's structure or ground state is in some doubt; see the notes after the results.", "structure": {"cell": {"a": 4.914}, "sites": [["Ca", "1a", 0, 0, 0], ["Pb", "3c", 0, 0.5, 0.5]], "relaxed_in": "r²SCAN", "starting_structure": "a measured one from the Crystallography Open Database", "slab": {"atoms": 32, "thickness_A": 13.9, "surface_cell": {"a": 6.95, "b": 9.83, "gamma": 90.0}}}, "values": {"surface_energy_J_per_m2": 0.53, "work_function_eV": 3.61, "tensile_surface_stress_averaged_over_directions_N_per_m": 0.6, "outer_atoms_move_out_from_slab_middle_A": {"Pb": -0.17}}, "ground_state": {"method": "r²SCAN", "program": "dft", "energy_above_hull_meV_per_atom": 0, "magnetic_order": "none"}, "notes_on_the_results": {"notes": ["Another cut of this face gives 0.54 J/m², as the mean of its two sides.", "The remaining notes are on the crystal's structure and ground state.", "Learned potentials relaxed some other structures of this formula and put them higher, and DFT didn't calculate them, so one may still be lower."]}, "run_times": {"this_property": ["The learned potential PET-OMat, first guess at the structure, which DFT may not use (4 atoms): 12 s on 4 vCPUs (AMD EPYC).", "The learned potential PET-OMat, screening and relaxations of candidate slabs, 3 runs (at most 112 atoms): from 38 s (1 face) to 1.8 min (9 faces) on 16 vCPUs (AMD EPYC), summing to 3.3 min.", "r²SCAN relaxation in a fixed cell, 2 runs (cell with vacuum): 26 s (12 atoms, 64 k-points, 5 steps) and 39 s (20 atoms, 36 k-points, 4 steps) on 4 vCPUs (Intel Xeon).", "r²SCAN relaxation in a fixed cell (32 atoms, 24 k-points, cell with vacuum, 5 steps): 91 s on 16 vCPUs (AMD EPYC).", "r²SCAN single point, 6 runs: from 18 s (4 atoms, 1,694 k-points) to 3.1 min (32 atoms, 48 k-points, cell with vacuum) on 4 vCPUs (Intel Xeon), summing to 5.7 min.", "r²SCAN relaxation in a fixed cell (16 atoms, 48 k-points, cell with vacuum, 5 steps): 29 s on 16 vCPUs (AMD EPYC).", "r²SCAN single point (16 atoms, 88 k-points, cell with vacuum): 30 s on 16 vCPUs (AMD EPYC).", "r²SCAN single point (4 atoms, 1,672 k-points): 35 s on 4 vCPUs (AMD EPYC).", "Together these used 2.1 vCPU-hours.", "These runs were for 4 cuts of its faces together."]}}